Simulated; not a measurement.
{"formula": "MgIrGa", "space_group": "I2_12_12_1", "property": "relaxed structure and formation energy", "method": {"name": "r²SCAN", "program": "our DFT code", "known_error": "On alloys and other crystals with few anions or none in our tests, it missed measured formation enthalpies by 0.05 eV per atom and volumes by 1.5% on average. Its competing phases and elements may have used any of our builds. Put on one zero, their energies agreed within 0.13 meV per atom in nine of ten, but about one magnetic run in fifty ended in another state."}, "notes": ["A learned potential took the relaxation's first steps, and DFT finished it. No distortion of lower symmetry was looked for, except any that an order of spins or orbitals brings, so the crystal may be unstable against one.", "In our tests the cohesive energies of 22 transition metals missed by 0.4 eV per atom on average, and a compound carries its elements' errors in proportion.", "The states at the Fermi level are averaged over about 0.1 eV.", "The formation energy is relative to hcp Mg, fcc Ir and α-Ga.", "Our list of phases has no other structure of this formula, so none was compared."], "structure": {"cell": {"a": 5.092, "b": 5.59, "c": 6.72}, "sites": [["Mg", "4c", 0, 0.25, 0.109], ["Ir", "4a", 0.5313, 0, 0.25], ["Ga", "4b", 0.25, 0.773, 0]], "relaxed_in": "r²SCAN", "before_relaxation": {"source": "a calculated one from the Alexandria database", "space_group": "I2_12_12_1", "cell": {"a": 5.148, "b": 5.629, "c": 6.794}, "sites": [["Mg", "4c", 0, 0.25, 0.1087], ["Ir", "4a", 0.5311, 0, 0.25], ["Ga", "4b", 0.25, 0.7733, 0]]}}, "values": {"formation_energy_eV_per_atom": -0.505, "energy_above_hull_meV_per_atom": 30, "cohesive_energy_eV_per_atom": 4.4, "band_gap_eV": 0.0, "states_at_fermi_level_per_eV_per_atom": 0.25, "unenhanced_sommerfeld_coefficient_mJ_per_K2_per_mol_of_atoms": 0.58, "density_g_per_cm3": 9.94, "volume_Å3_per_atom": 15.94, "magnetic_order": "none", "formation_energy_with_spin_orbit_eV_per_atom": -0.49, "band_gap_with_spin_orbit_eV": 0.0, "states_at_fermi_level_with_spin_orbit_per_eV_per_atom": 0.24, "dimensions_of_bonding": 3, "is_polar": false, "nearest_neighbours_Å": {"Ir–Ga": 2.53, "Mg–Ir": 2.79}, "neighbours": {"Mg": "6 Ir (2 at 2.79, 2 at 2.92 and 2 at 3.19 Å), 6 Ga (2 at 2.92, 2 at 3.04 and 2 at 3.27 Å) and 4 Mg (2 at 2.94 and 2 at 3.38 Å)", "Ir": "4 Ga (2 at 2.53 and 2 at 2.55 Å), 6 Mg (2 at 2.79, 2 at 2.92 and 2 at 3.19 Å) and 2 Ir at 2.81 Å [icosahedron]", "Ga": "4 Ir (2 at 2.53 and 2 at 2.55 Å), 2 Ga at 2.56 Å and 6 Mg (2 at 2.92, 2 at 3.04 and 2 at 3.27 Å) [distorted icosahedron]"}, "lowest_mixture_of_other_formulas": [{"formula": "Mg2Ir2Ga", "space_group": "P4/mbm", "share_of_atoms": 0.556, "formation_energy_eV_per_atom": -0.523, "structure_is_from": "OQMD"}, {"formula": "MgIrGa2", "space_group": "P2_1/c", "share_of_atoms": 0.444, "formation_energy_eV_per_atom": -0.549, "structure_is_by_analogy": true}], "energy_above_that_mixture_meV_per_atom": 30}, "notes_on_the_results": {"notes": ["The values with spin–orbit coupling rest on a further run, with no atom moved. All the others leave it out. In our tests on six compounds, our DFT code and VASP differed by 0.01 eV per atom on average in the coupling's effect on the formation energy. The coupling's change in the states at the Fermi level is only rough, above all near a band's edge, since its tetrahedra aren't corrected for the bands' curvature.", "The hull is built from a list of measured and predicted phases of these elements, in the same method. Most of those were relaxed by a learned potential and then loosely by DFT, which in a few left the potential's cell as it was. Where a further search of such a phase's structure and magnetic order ended lower and lowers the hull, that result counts.", "The relaxed crystal is itself among the listed phases, one from Alexandria.", "No lower state came from starting with parallel spins.", "Its electrons could fill whole bands, but these overlap the next by at least 1.43 eV."]}, "run_times": {"relaxation_and_ground_state": ["The learned potential PET-MAD, first guess at the structure, which DFT may not use (6 atoms): 14 s on 4 vCPUs (AMD EPYC).", "Our DFT code, r²SCAN single point, 5 runs (6 atoms): from 10 s (7×7×7 k-mesh, light settings) to 24 s (10×10×10 k-mesh) on 4 vCPUs (AMD EPYC), summing to 71 s.", "Our DFT code, r²SCAN relaxation (6 atoms, 432 k-points, 7 steps): 27 s on 4 vCPUs (AMD EPYC).", "Our DFT code, r²SCAN single point with band energies (6 atoms, 8×8×8 k-mesh, bands at 371 k-points): 10 s on 16 vCPUs (AMD EPYC).", "Our DFT code, r²SCAN single point with density of states (6 atoms, 6×6×6 k-mesh, 12×12×12 k-mesh for the density of states): 15 s on 4 vCPUs (AMD EPYC).", "Our DFT code, r²SCAN+SOC single point with density of states (6 atoms, 6×6×6 k-mesh, 12×12×12 k-mesh for the density of states): 24 s on 16 vCPUs (AMD EPYC).", "Together these used 18 vCPU-minutes."]}}